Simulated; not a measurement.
{"formula": "Cu2HgGeTe2S2", "space_group": "Fmm2", "property": "Seebeck coefficient against doping and temperature", "of": {"carriers": "electrons"}, "method": {"name": "Boltzmann equation at a constant relaxation time, on r²SCAN's bands with spin–orbit coupling", "program": "The DFT code and BoltzTraP2 26.3.1", "known_error": "In our tests on six undoped semimetals at 300 K, it had the wrong sign in four, and missed the measured coefficients by 9 to 177 μV/K. In later tests with the DFT code on ScAs and WSi₂, whose bands overlap by over 1 eV, it had the right signs, and missed their small coefficients by up to 7 μV/K. In our tests on 18 doped crystals with gaps under 1 eV in r²SCAN, it missed 76 measured coefficients by 24 μV/K in the median, and nine in ten by under 100."}, "notes": ["BoltzTraP2 interpolated the bands from 375 k-points that symmetry leaves distinct, and misses further points near the edges by about 2 meV.", "Each mass is that of one parabolic band with as many electrons and the same conductivity or Seebeck coefficient. Those are of the electrons alone, and count the undoped crystal's own among them.", "The values without an axis are for grains of all orientations side by side.", "While one sign of carrier conducts, the coefficient depends on how the relaxation time changes with energy, and not on its length. The second set of values has scattering in proportion to the density of states, which in doped crystals missed measurements by more, nearly always falling short, and sometimes had the wrong sign. Among undoped semimetals it had the measured sign in CoSi, NbP, NbAs, TaAs and ScAs, but on r²SCAN's bands not in Fe₂VAl.", "Doping only moves the Fermi level in the static crystal's bands, which is crude at 10²¹ per cm³. Phonon drag and polarons are left out, and whether the crystal can be so doped or so heated isn't calculated.", "The remaining notes are on the crystal's structure and ground state.", "r²SCAN puts Cu's and Ag's filled d levels too high, so such a compound's gap is typically 0.6 to 1.1 eV too narrow, and can close."], "caution": "Some of these results are doubtful; see the notes after them.", "values": {"net_doping_per_cm3": [1e+18, 1e+19, 1e+20, 1e+21], "seebeck_coefficient_microvolt_per_K": {"300 K": [-18, -39, -44, null], "600 K": [-23, -37, -80, null], "900 K": [-29, -37, -86, null]}, "seebeck_coefficient_with_scattering_by_density_of_states_microvolt_per_K": {"300 K": [-89, -78, -12, null], "600 K": [-79, -74, -30, null], "900 K": [-71, -68, -44, null]}, "seebeck_coefficient_by_axis_microvolt_per_K": {"a": {"300 K": [28, -9, -49, null], "600 K": [38, 14, -84, null], "900 K": [29, 17, -75, null]}, "b": {"300 K": [-67, -66, -37, null], "600 K": [-86, -87, -71, null], "900 K": [-88, -90, -90, null]}, "c": {"300 K": [0, -29, -51, null], "600 K": [-28, -44, -90, null], "900 K": [-52, -59, -100, null]}}, "conductivity_over_relaxation_time_1e18_per_ohm_m_s": {"300 K": [2.4, 2.6, 9.6, null], "600 K": [4.6, 4.7, 9.6, null], "900 K": [7.8, 8.0, 11, null]}, "conductivity_over_relaxation_time_by_axis_1e18_per_ohm_m_s": {"a": {"300 K": [2.7, 2.7, 11, null], "600 K": [5.7, 5.7, 11, null], "900 K": [10, 10, 13, null]}, "b": {"300 K": [3.1, 3.6, 12, null], "600 K": [5.2, 5.5, 12, null], "900 K": [8.1, 8.4, 12, null]}, "c": {"300 K": [1.4, 1.5, 6.3, null], "600 K": [2.8, 2.9, 6.3, null], "900 K": [5.0, 5.1, 7.4, null]}}, "undoped_seebeck_coefficient_microvolt_per_K": {"300 K": -16, "600 K": -21, "900 K": -28}, "undoped_seebeck_coefficient_with_scattering_by_density_of_states_microvolt_per_K": {"300 K": -90, "600 K": -80, "900 K": -71}, "undoped_seebeck_coefficient_by_axis_microvolt_per_K": {"a": {"300 K": 31, "600 K": 40, "900 K": 30}, "b": {"300 K": -67, "600 K": -86, "900 K": -88}, "c": {"300 K": 4, "600 K": -26, "900 K": -51}}, "undoped_conductivity_over_relaxation_time_1e18_per_ohm_m_s": {"300 K": 2.4, "600 K": 4.5, "900 K": 7.8}, "undoped_conductivity_over_relaxation_time_by_axis_1e18_per_ohm_m_s": {"a": {"300 K": 2.7, "600 K": 5.7, "900 K": 10}, "b": {"300 K": 3.1, "600 K": 5.2, "900 K": 8.1}, "c": {"300 K": 1.4, "600 K": 2.8, "900 K": 5.0}}, "undoped_carriers_of_each_sign_per_cm3": {"300 K": 1.4e+19, "600 K": 3.2e+19, "900 K": 6.4e+19}, "fermi_level_above_the_conduction_band_bottom_eV": {"300 K": [0.08, 0.09, 0.26, null], "600 K": [0.11, 0.12, 0.25, null], "900 K": [0.16, 0.17, 0.25, null]}, "conductivity_mass_in_electron_masses": {"300 K": [0.23, 0.24, 0.29, null], "600 K": [0.27, 0.27, 0.3, null], "900 K": [0.3, 0.3, 0.33, null]}, "seebeck_mass_in_electron_masses": {"300 K": [0.24, 0.24, 0.32, null], "600 K": [0.27, 0.28, 0.33, null], "900 K": [0.32, 0.33, 0.36, null]}, "highest_power_factor_over_relaxation_time_1e10_W_per_m_K2_s": {"300 K": 1.9, "600 K": 6.9, "900 K": 14}, "doping_at_that_power_factor_per_cm3": {"300 K": 1e+20, "600 K": 2e+20, "900 K": 5e+20}, "seebeck_coefficient_at_that_power_factor_microvolt_per_K": {"300 K": -43, "600 K": -64, "900 K": -67}, "overlap_of_these_bands_eV": 0.09}, "structure": {"cell": {"a": 8.285, "b": 8.332, "c": 11.199}, "sites": [["Cu", "8b", 0.25, 0.25, 0], ["Hg", "4a", 0, 0, 0.2197], ["Ge", "4a", 0, 0, 0.7109], ["Te", "8c", 0, 0.2322, 0.8642], ["S", "8d", 0.2231, 0, 0.5901]], "relaxed_in": "r²SCAN", "starting_structure": "a calculated one from the Open Quantum Materials Database"}, "ground_state": {"method": "r²SCAN", "program": "dft", "energy_above_hull_meV_per_atom": 81, "magnetic_order": "none"}, "notes_on_the_results": {"notes": ["The undoped crystal's own electrons and holes change the coefficient by 10 μV/K or more up to 10¹⁹ per cm³ at 300 K, up to 10¹⁹ at 600 K and up to 10²⁰ at 900 K, and the second set's often at heavier doping and lower temperature too. Those values hang on the overlap, and on giving electrons and holes the same relaxation time. r²SCAN can close a real gap. HSE06 gives these bands a gap of 0.40 eV.", "The bands have an overlap of 0.09 eV, against an overlap of 0.09 eV without spin–orbit coupling. A narrow gap or an overlap can change much with the method, and these results with it.", "Within 0.3 eV of their bottom, the conduction bands have minima at the zone-boundary point k = (1, 0, 0) (one valley) and at a point near k = (0.03, 0, 0) (2 valleys, in one spin–orbit branch, 0.17 eV higher). Here k is in the reciprocal axes of the conventional cell. Valleys with a barrier of under 15 meV between them count as one. Where the coupling parts the spins, a valley that is named for a point may lie beside it.", "If the real crystal has a gap, even HSE06 may leave it too narrow or closed, since the structure was relaxed without one, which can move the bonds that set it.", "The undoped values hang on the overlap, and the coefficient above all on the assumption that electrons and holes have the same relaxation time.", "A null Seebeck coefficient at one doping is where the Fermi level would lie over 0.5 eV beyond the overlap, which wasn't calculated.", "The highest power factor is sought among the dopings of 10¹⁷ to 10²¹ per cm³ that give the coefficient the carriers' own sign, and leave the Fermi level within 0.5 eV of the overlap. At 300, 600 and 900 K its coefficient is under 100 μV/K in size, so the carriers' own conduction of heat would leave a poor thermoelectric."]}, "run_times": {"this_property": ["r²SCAN+SOC single point with band energies, 4 runs (8 atoms, 245 k-points): from 24 s (bands at 45 k-points) to 54 s (bands at 169 k-points) on 16 vCPUs (AMD EPYC), summing to 2.5 min.", "BoltzTraP2, band interpolation and Boltzmann transport (8 atoms, 12 bands, 375 irreducible k-points): 13 s on 4 vCPUs (Intel Xeon).", "BoltzTraP2, band interpolation and search for valleys (8 atoms, 12 bands, 375 irreducible k-points): 13 s on 4 vCPUs (Intel Xeon).", "Together these used 43 vCPU-minutes."]}}